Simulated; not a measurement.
{"formula": "Sr2ScSbO6", "space_group": "I4/m", "property": "effective masses", "method": {"name": "r²SCAN without spin–orbit coupling or phonons, as the bare bands' conductivity masses, averaged over each edge's carriers at 300 K", "program": "The DFT code and BoltzTraP2 26.3.1", "known_error": "In our tests against HSE06 with spin–orbit coupling, r²SCAN's mean masses were 8% off for the electrons of 12 semiconductors and 13% off for the holes of nine, which were mostly too light."}, "notes": ["A carrier's mass is the harmonic mean over directions.", "The distance to the next band is the least at one k-point, among the states within 0.1 eV of the edge.", "Coordinates of k are in the reciprocal axes of the conventional cell.", "The remaining notes are on the crystal's structure and ground state.", "The gap in r²SCAN is typically 20 to 30% too narrow, by our tests."], "structure": {"cell": {"a": 5.662, "c": 8.126}, "sites": [["Sr", "4d", 0, 0.5, 0.25], ["Sc", "2a", 0, 0, 0], ["Sb", "2b", 0, 0, 0.5], ["O", "4e", 0, 0, 0.2562], ["O", "8h", 0.2138, 0.2997, 0]], "relaxed_in": "r²SCAN", "starting_structure": "a calculated one from the Open Quantum Materials Database"}, "values": {"electron_mass_mₑ": 0.62, "electron_masses_by_direction_mₑ": {"in the ab plane": 0.61, "along c": 0.65}, "electron_density_of_states_mass_mₑ": 0.97, "effective_density_of_conduction_states_at_300_K_per_cm3": 2.4e+19, "conduction_bottom_at": "zone-boundary point k = (0.5, 0.5, 0)", "distance_to_the_next_conduction_band_eV": 1.18, "hole_mass_mₑ": 2.0, "hole_masses_by_direction_mₑ": {"in the ab plane": 3.0, "along c": 1.2}, "hole_density_of_states_mass_mₑ": 8.1, "effective_density_of_valence_states_at_300_K_per_cm3": 5.7e+20, "valence_top_at": "near k = (0.25, 0.26, 0)", "distance_to_the_next_valence_band_eV": 0.0}, "ground_state": {"method": "r²SCAN", "program": "dft", "energy_above_hull_meV_per_atom": 0, "magnetic_order": "none"}, "notes_on_the_results": {"notes": ["The valence band comes within 0.02 eV of its top at the zone-boundary point k = (0.5, 0.5, 0) too."]}, "run_times": {"this_property": ["r²SCAN single point with band energies, 2 runs (10 atoms, 4×4×4 k-mesh): 6 s (bands at 1 k-point) and 11 s (bands at 61 k-points) on 4 vCPUs (AMD EPYC).", "r²SCAN single point with band energies, 4 runs (10 atoms, 4×4×4 k-mesh): from 4 s to 7 s (both of those: bands at 320 k-points) on 16 vCPUs (AMD EPYC), summing to 24 s.", "BoltzTraP2, band interpolation and Boltzmann transport (10 atoms, 4 bands, 563 irreducible k-points): 8 s on 4 vCPUs (AMD EPYC).", "Together these used 8.1 vCPU-minutes."]}}